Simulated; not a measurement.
{"formula": "CuMgZnF6", "space_group": "P4_2nm", "property": "phonon spectrum", "method": {"name": "harmonic phonons by finite displacements in r²SCAN", "program": "Our DFT code for the forces and phonopy 4.13 for the interpolation, with our own scripts for the force constants and sums", "known_error": "In our tests of r²SCAN, 11 of 136 crystals with a measured structure had an imaginary mode, and in 7 crystals whose lowest mode was at 20i to 73i cm⁻¹, VASP's lay within 9 cm⁻¹ of it."}, "notes": ["The force constants are from frozen waves at 8 distinct wavevectors, on a superlattice that is at least 9 Å across.", "Its magnetic state has less symmetry than its space group, as has any distortion that comes with it, which can split modes, and where it makes two kinds of one named point, the softer is listed.", "The LO–TO splitting is from Born charges and ε∞ found by perturbation theory in our DFT code with PBEsol+U, on the crystal as relaxed in PBEsol+U, with a U of 7 eV on Cu, so the longitudinal modes and the highest frequency are less sure than the rest.", "The optical frequencies at Γ are without the shift of the longitudinal modes.", "The zone's boundary is listed only where a wave doubles the cell.", "The dispersion's lines are in the reciprocal axes of the conventional cell, and run from Γ up to the wave that doubles the primitive cell. A point with * is interpolated, which is least sure for the lowest branches, and can make a real mode imaginary. At ζ = 0 the longitudinal modes have their shift for that direction. On a superlattice under 10 Å across, a low mode with * can be off by half or more, as one was in our test of HfVGe. The moments make some equivalent directions unlike. Each line is only one of those, and its indices don't say which.", "A negative frequency is an imaginary one.", "The remaining notes are on the crystal's structure and ground state.", "r²SCAN can choose the wrong magnetic order, or give one to a crystal that really has none."], "caution": "Some of these results are doubtful; see the notes after them.", "structure": {"cell": {"a": 4.6, "c": 9.493}, "sites": [["Cu", "2a", 0, 0, 0], ["Mg", "2a", 0, 0, 0.3331], ["Zn", "2a", 0, 0, 0.669], ["F", "4c", 0.1977, 0.1977, 0.1724], ["F", "4c", 0.2041, 0.2041, 0.4975], ["F", "4c", 0.2021, 0.2021, 0.8322]], "relaxed_in": "r²SCAN", "starting_structure": "a calculated one from the Alexandria database"}, "values": {"has_imaginary_modes": true, "most_imaginary_frequency_cm-1": -20, "most_imaginary_at": "A", "highest_frequency_cm-1": 578, "optical_frequencies_at_gamma_cm-1": [66, 66, 70, 105, 105, 133, 138, 138, 150, 159, 179, 179, 192, 192, 193, 201, 201, 211, 211, 228, 229, 244, 246, 271, 277, 277, 289, 303, 303, 311, 311, 328, 328, 346, 349, 364, 386, 393, 394, 406, 406, 408, 426, 426, 458, 481, 481, 493, 510, 512, 534], "highest_longitudinal_frequency_at_gamma_cm-1": 574, "frequencies_at_zone_boundary_cm-1": {"A": [-20, -20, 72, 72, 97, 97, 111, 111, 142, 153, 157, 157, 168, 168, 170, 174, 177, 181, 181, 181, 183, 185, 218, 218, 257, 257, 268, 282, 282, 284, 316, 320, 324, 337, 342, 342, 348, 348, 356, 356, 386, 387, 405, 406, 425, 425, 483, 484, 484, 485, 495, 495, 507, 511], "Z": [-18, -18, 55, 55, 95, 95, 110, 110, 122, 122, 143, 143, 177, 177, 180, 180, 194, 194, 196, 196, 205, 205, 218, 218, 263, 263, 274, 274, 288, 288, 294, 294, 309, 309, 337, 337, 362, 362, 382, 382, 398, 398, 405, 405, 426, 426, 471, 471, 481, 481, 513, 513, 530, 530], "M": [12, 12, 78, 78, 87, 87, 112, 112, 117, 117, 157, 157, 168, 168, 175, 175, 182, 182, 190, 190, 210, 210, 215, 215, 239, 239, 261, 261, 316, 316, 320, 320, 325, 325, 331, 331, 340, 340, 361, 361, 386, 386, 406, 406, 426, 426, 484, 484, 485, 485, 495, 495, 508, 508], "X": [68, 68, 110, 110, 119, 119, 131, 131, 140, 140, 143, 143, 154, 154, 182, 182, 183, 183, 198, 198, 212, 212, 224, 224, 248, 248, 261, 261, 271, 271, 299, 299, 318, 318, 326, 326, 334, 334, 358, 358, 378, 378, 402, 402, 430, 430, 446, 446, 499, 499, 515, 515, 572, 572], "R": [92, 92, 105, 105, 112, 112, 126, 126, 134, 134, 155, 155, 170, 170, 179, 179, 188, 188, 191, 191, 207, 207, 222, 222, 246, 246, 255, 255, 277, 277, 292, 292, 316, 316, 324, 324, 341, 341, 360, 360, 383, 383, 407, 407, 426, 426, 442, 442, 495, 495, 522, 522, 569, 569]}, "dispersion_cm-1": {"(ζ, 0, 0)": {"ζ = 0": [0, 0, 0, 67, 67, 70, 105, 105, 133, 138, 140, 150, 159, 179, 185, 192, 192, 193, 201, 210, 211, 228, 229, 242, 244, 246, 271, 277, 283, 289, 303, 303, 311, 311, 328, 328, 346, 349, 364, 386, 393, 394, 406, 408, 409, 426, 452, 458, 481, 493, 510, 512, 534, 574], "ζ = 1/12*": [-4, 27, 35, 67, 72, 74, 104, 107, 127, 140, 140, 153, 159, 179, 184, 191, 191, 196, 202, 208, 211, 223, 229, 239, 247, 248, 268, 278, 282, 293, 301, 304, 310, 313, 326, 327, 345, 349, 362, 384, 385, 391, 394, 411, 422, 434, 450, 457, 482, 494, 511, 511, 535, 574], "ζ = 1/4*": [26, 72, 80, 92, 98, 101, 102, 113, 118, 136, 144, 155, 167, 171, 175, 176, 196, 196, 200, 202, 212, 214, 227, 235, 251, 253, 258, 276, 279, 288, 290, 310, 313, 319, 322, 329, 341, 346, 347, 359, 373, 385, 398, 420, 422, 437, 449, 463, 488, 499, 505, 516, 549, 576], "ζ = 1/2": [68, 68, 110, 110, 119, 119, 131, 131, 140, 140, 143, 143, 154, 154, 182, 182, 183, 183, 198, 198, 212, 212, 224, 224, 248, 248, 261, 261, 271, 271, 299, 299, 318, 318, 326, 326, 334, 334, 358, 358, 378, 378, 402, 402, 430, 430, 446, 446, 499, 499, 515, 515, 572, 572]}, "(ζ, ζ, 0)": {"ζ = 0": [0, 0, 0, 67, 67, 70, 105, 105, 133, 138, 140, 150, 159, 179, 185, 192, 192, 193, 201, 210, 211, 228, 229, 242, 244, 246, 271, 277, 283, 289, 303, 303, 311, 311, 328, 328, 346, 349, 364, 386, 393, 394, 406, 408, 409, 426, 452, 458, 481, 493, 510, 512, 534, 574], "ζ = 1/24*": [-3, 11, 30, 67, 70, 71, 105, 106, 129, 138, 141, 152, 159, 179, 184, 191, 192, 195, 200, 210, 211, 226, 230, 242, 243, 247, 269, 279, 281, 291, 302, 303, 311, 312, 326, 329, 345, 349, 363, 385, 389, 394, 397, 406, 423, 426, 455, 458, 481, 494, 510, 511, 533, 575], "ζ = 1/4*": [53, 58, 64, 89, 105, 108, 118, 122, 126, 143, 148, 152, 159, 164, 178, 181, 184, 191, 193, 200, 207, 215, 218, 232, 239, 241, 255, 269, 278, 298, 308, 311, 314, 324, 327, 331, 335, 345, 351, 366, 371, 393, 406, 408, 426, 433, 456, 476, 480, 484, 514, 517, 521, 574], "ζ = 1/2": [12, 12, 78, 78, 87, 87, 112, 112, 117, 117, 157, 157, 168, 168, 175, 175, 182, 182, 190, 190, 210, 210, 215, 215, 239, 239, 261, 261, 316, 316, 320, 320, 325, 325, 331, 331, 340, 340, 361, 361, 386, 386, 406, 406, 426, 426, 484, 484, 485, 485, 495, 495, 508, 508]}, "(0, 0, ζ)": {"ζ = 0": [0, 0, 0, 66, 67, 70, 105, 105, 133, 138, 138, 150, 159, 179, 179, 192, 192, 193, 201, 201, 211, 211, 229, 233, 244, 246, 271, 277, 277, 303, 303, 308, 311, 311, 328, 328, 347, 364, 376, 391, 393, 406, 406, 408, 426, 426, 458, 481, 481, 492, 502, 512, 525, 534], "ζ = 1/4*": [-14, -14, 57, 60, 60, 77, 115, 115, 117, 139, 139, 149, 174, 178, 178, 178, 187, 187, 204, 204, 214, 214, 217, 220, 253, 264, 269, 278, 278, 295, 295, 303, 311, 311, 333, 333, 353, 364, 377, 390, 393, 405, 405, 405, 426, 426, 462, 481, 481, 483, 508, 513, 526, 532], "ζ = 1/2": [-18, -18, 55, 55, 95, 95, 110, 110, 122, 122, 143, 143, 177, 177, 180, 180, 194, 194, 196, 196, 205, 205, 218, 218, 263, 263, 274, 274, 288, 288, 294, 294, 309, 309, 337, 337, 362, 362, 382, 382, 398, 398, 405, 405, 426, 426, 471, 471, 481, 481, 513, 513, 530, 530]}}, "density_of_states": {"bin_width_cm-1": 40, "percent_of_modes": [1, 4, 9, 9, 14, 9, 7, 8, 11, 5, 8, 3, 7, 3, 1], "percent_imaginary": 0.1}, "mean_frequency_cm-1": null, "zero_point_energy_meV_per_atom": null, "vibrational_entropy_J_per_K_mol_atoms": null, "isochoric_heat_capacity_J_per_K_mol_atoms": null}, "ground_state": {"method": "r²SCAN", "program": "our DFT code", "energy_above_hull_meV_per_atom": 24, "magnetic_order": "antiferromagnetic"}, "notes_on_the_results": {"notes": ["There are imaginary modes at 2 of the 8 wavevectors that were calculated. The lowest calculated mode is 20i cm⁻¹ at A. It has 83% of its kinetic energy on F. F moves furthest. So the crystal would probably distort at 0 K, unless zero-point motion prevents it. Heat can make such a structure stable, which harmonic phonons can't show.", "The sums over the modes don't count as values, since they need every mode to be real. With every imaginary mode taken as a real one of the same size, the sums over the zone give a mean frequency of 277 cm⁻¹, a zero-point energy of 51.5 meV per atom, and at 298 K an entropy of 23.6 and a heat capacity of 21.1 J/(K·mol of atoms).", "The forces are those of its calculated antiferromagnetic order at 0 K.", "The remaining notes are on the crystal's structure and ground state.", "Without a U, the gap in r²SCAN of a compound with moments on an open d shell can be several times too narrow."]}, "run_times": {"this_property": ["Our DFT code, r²SCAN single point, 245 runs (spin-polarised): from 17 s (36 atoms, 64 k-points) to 2.3 min (72 atoms, 32 k-points) on 16 vCPUs (AMD EPYC), summing to 3.6 h.", "Our DFT code, PBEsol+U single point, 2 runs (36 atoms, 24 k-points, spin-polarised): 30 to 60 s each on 4 vCPUs.", "Our DFT code, PBEsol+U single point (36 atoms, 90 k-points, spin-polarised): 47 s on 16 vCPUs (AMD EPYC).", "Our DFT code, PBEsol+U search for the lowest filling of the orbitals (36 atoms, 8 k-points, spin-polarised, light settings): 2.3 min on 4 vCPUs (Intel Xeon).", "Our DFT code, PBEsol+U relaxation (36 atoms, 24 k-points, spin-polarised, 5 steps): 19 s on 16 vCPUs (AMD EPYC).", "Our DFT code, PBEsol+U single point with band energies, 3 runs (36 atoms, 90 k-points, spin-polarised): from 59 s (bands at 54 k-points) to 86 s (bands at 70 k-points) on 16 vCPUs (AMD EPYC), summing to 3.6 min.", "Our DFT code, PBEsol+U DFPT permittivity and Born charges with their ground state (36 atoms, 32 k-points, further k-points of its own for the field's response, spin-polarised): 67 s on 16 vCPUs (AMD EPYC).", "phonopy, phonon spectrum and thermal properties from given force constants (18 atoms): 5 s on 4 vCPUs (AMD EPYC).", "phonopy, phonon density of states from given force constants (18 atoms): 3 s on 4 vCPUs (AMD EPYC).", "phonopy, phonon dispersion from given force constants (18 atoms): 2 s on 4 vCPUs (AMD EPYC).", "Together these used 59 vCPU-hours."]}}